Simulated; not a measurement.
{"formula": "MgHf2O5", "space_group": "Cmcm", "property": "point defect", "of": {"defect": "Al on Hf's site"}, "method": {"name": "r²SCAN supercell at one k-point, searched from several starting structures in PBEsol, relaxed in VASP, given its energies by single points in our DFT code, corrected for its size, and set against HSE06's band edges", "program": "VASP 6.6.1 for the supercells' structures, with our DFT code for their energies, our DFT code for the band edges and the permittivity, and pydefect 0.10.1 for the correction", "known_error": "Twenty-four acceptors' levels were 0.26 eV from measured ones on average, and mostly too deep; formation energies were 0.5 eV off for Schottky and Frenkel pairs, nearly all in halides, and a like calculation of neutral oxygen vacancies was 0.8 eV off. All those tests but the oxygen vacancies' had VASP's energies for the supercells, and not our DFT code's. The cells weren't relaxed again in our DFT code, which would usually change the energies only slightly. A capture's relaxation and emission peak are more sensitive to that."}, "notes": ["Charges from +3 to −1 were calculated, in a supercell of 80 atoms whose images lie 10.3 Å apart. There, at one mean-value k-point, away from Γ, VASP relaxed 17 defect structures with PBEsol, and then, with r²SCAN, the best at each charge that the defect held. A relaxation stops, often at its first step in the second functional, once it is predicted to gain under 4 meV more in the first or 8 meV in the second, and that gain is counted. One that runs out of steps may have up to 50 meV left. The size correction (after Kumagai and Oba) uses a static permittivity of 11.0 to 13.0 by axis.", "This Al has no valence electron left to give once the defect's charge is −1, so at +1 the further holes are on the host's atoms. Only the nearest neighbours are listed, so longer bonds may be left out. HSE06 often makes so wide a gap too narrow, by a few tenths of an eV or, in the widest, by over 2 eV, so levels may lie further from one edge or both than is given, and one just inside the true gap may be missed. The edges' error also passes into the formation energies of charged states, and of those with a shallow or localised carrier.", "The remaining notes are on the crystal's structure and ground state.", "The gap in r²SCAN is typically 20 to 30% too narrow, by our tests."], "caution": "Some of these results are doubtful; see the notes after them.", "structure": {"cell": {"a": 3.953, "b": 10.297, "c": 10.407}, "sites": [["Mg", "4c", 0, 0.1854, 0.25], ["Hf", "8f", 0, 0.1369, 0.5684], ["O", "4c", 0, 0.7717, 0.25], ["O", "8f", 0, 0.0491, 0.1136], ["O", "8f", 0, 0.3063, 0.0672]], "relaxed_in": "r²SCAN", "starting_structure": "a guess, made by putting other elements into another crystal's structure, and relaxing or resizing it with learned potentials"}, "values": {"host_band_gap_eV": 6.45, "stable_charges": [1, -1], "further_charges_may_be_stable": true, "transition_levels": [{"charges": "+1/-1", "above_valence_band_eV": 1.48, "below_conduction_band_eV": 4.98}], "formation_energy_with_fermi_level_at_valence_band_top_eV": {"+1": 0.86, "0": 2.42, "-1": 3.81}, "formation_energy_with_fermi_level_in_mid_gap_eV": 0.58, "growth_for_these_energies": {"favours_the_defect": "most", "chemical_potentials_from_elements_at_0_K_eV": {"Al": -6.77, "Hf": -9.21}, "in_equilibrium_with": ["the phases into which the crystal would decompose, in its place", "O₂ gas at 1000 K and 1 bar", "solid HfO₂ from the Materials Project", "solid MgO from the Materials Project", "solid MgAl₂O₄ from the Materials Project"]}, "capture_of_a_carrier": {"charge_before": 0, "captures": "electron", "zero_phonon_line_eV": 5.07, "relaxation_energy_eV": null, "mean_phonon_energy_meV": null, "huang_rhys_factor": null, "classical_barrier_to_nonradiative_capture_eV": null, "emission_peak_if_radiative_eV": null, "emission_width_at_300_K_eV": null}}, "ground_state": {"method": "r²SCAN", "program": "our DFT code", "energy_above_hull_meV_per_atom": 42, "magnetic_order": "none"}, "notes_on_the_results": {"notes": ["Aligned by the mean electrostatic potential, HSE06's valence-band top lies 0.73 eV below r²SCAN's, and its conduction-band bottom 0.25 eV above r²SCAN's, whose gap is 5.47 eV with the supercell's settings. These values leave out spin–orbit coupling, which hardly changes the ground state's gap. Unless it is said below, a deep level stays put while those edges move, so its depth changes by that edge's shift.", "The formation energies and levels are from single points in our DFT code with r²SCAN, at the same k-point, on the structures that VASP relaxed: the perfect cell's and the defect's at charges of +3, +2, +1, 0 and −1. The elements' energies are our DFT code's too, as the chemical potentials are. The structures, the spins, the orbitals that decide which states count and the relaxation that follows a capture are VASP's. So are r²SCAN's own gap and band edges above, and the energy by which the perfect crystal traps a carrier, which therefore compares only roughly with the energies here.", "The level (+1/−1) takes more than one electron at once, but there the charge 0 lies 0.09 eV higher, so near that a negative U isn't shown.", "At a charge of −1, it has 6 O at 1.85 to 2.28 Å, where Hf had 6 O at 1.97 to 2.24 Å. At a charge of +1, it has 5 O at 1.81 to 1.92 Å, where Hf had 6 O at 1.97 to 2.24 Å (of which 1 O is now 2.68 Å away), and lies 0.5 Å off the site, and one O atom has moved 1.2 Å off its site, and two O have formed a bond of 1.54 Å. At a charge of +2, with one unpaired electron and 62% of the atoms' spin on two O, it has 5 O at 1.77 to 1.88 Å, where Hf had 6 O at 1.97 to 2.24 Å (of which 1 O is now 2.74 Å away), and lies 0.7 Å off the site, and one O atom has moved 1.4 Å off its site, and two O have formed a bond of 1.42 Å.", "These energies put the crystal 42 meV per atom above its competing phases of other formulas, so it is taken as level with them, which narrows the chemical potentials' range or fixes them.", "At a charge of 0 the defect can capture an electron from the conduction-band bottom, which frees 5.07 eV. The energy that the atoms then give to phonons is too sensitive to the small forces that were left on the initial structure, so it isn't given, and nor is what follows from it. Any error in HSE06's gap passes into these energies. This capture is at the level (0/−1), 1.39 eV above the valence-band top and 5.07 eV below the conduction-band bottom. That isn't among the levels above, since the state at a charge of 0 misses being stable by 0.09 eV where it comes nearest. In that state, with one unpaired electron and 88% of the atoms' spin on two O, it has 6 O at 1.87 to 2.05 Å, where Hf had 6 O at 1.97 to 2.24 Å. The electron is taken from its band's edge, though by this method it first traps itself in this crystal, by 0.32 eV, which would lower the zero-phonon line by as much.", "At a charge of +2 the last hole lies on the host, is repelled by the defect, and is bound by less than the valence-band top moves from r²SCAN to HSE06, so that charge isn't counted. Whether a charge more positive than +1 is stable isn't known, since that turns on an energy that this method can't give.", "These numbers aren't settled, and are only for information. With the Fermi level at the valence-band top, the formation energy came out at 1.86 eV at a charge of +3 and 0.36 eV at +2. Counted from the valence-band top, the runs put the level (+2/+1) at 0.50 eV.", "O₂ is taken as no richer than at 1000 K and 1 bar, and all else is at 0 K. With the Fermi level less than 2.64 eV below the conduction-band bottom its energy is below zero, so it would form until it had pushed the Fermi level back."]}, "run_times": {"this_property": ["Our DFT code, r²SCAN single point, 7 runs: from 11 s (16 atoms, 48 k-points) to 2.3 min (80 atoms, 1 k-point, spin-polarised) on 4 vCPUs, summing to 8.6 min.", "Our DFT code, HSE06 single point with band energies (16 atoms, 24 k-points, bands at 2 k-points): 48 s on 16 vCPUs (AMD EPYC).", "Our DFT code, r²SCAN single point with band energies (16 atoms, 96 k-points, bands at 4 k-points): 11 s on 4 vCPUs (AMD EPYC).", "Our DFT code, r²SCAN DFPT Γ-point phonons, permittivity and Born charges with their ground state (16 atoms, 48 k-points, further k-points of its own for the field's response): 34 s on 16 vCPUs (AMD EPYC).", "pydefect, finite-size charge corrections, 20 runs: 2 to 4 s each on 4 vCPUs (AMD EPYC), summing to 51 s.", "Its runs, timed or not, include those on the perfect crystal, and any on an element, but not those behind its hull of competing phases."]}}